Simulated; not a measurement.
{"formula": "YSc2Ni4Ge4", "space_group": "Immm", "property": "relaxed structure and formation energy", "method": {"name": "r²SCAN", "program": "dft", "known_error": "On alloys and other crystals with few anions or none in our tests, it missed measured formation enthalpies by 0.05 eV per atom and volumes by 1.5% on average. Its competing phases and elements may have used any of our builds. Put on one zero, their energies agreed within 0.13 meV per atom in nine of ten, but about one magnetic run in fifty ended in another state."}, "notes": ["A learned potential took the relaxation's first steps, and DFT finished it. No distortion of lower symmetry was looked for, except any that an order of spins or orbitals brings, so the crystal may be unstable against one.", "The hull is built from a list of measured and predicted phases of these elements, in the same method. Most of those were relaxed by a learned potential and then loosely by DFT, which in a few left the potential's cell as it was.", "In our tests the cohesive energies of 22 transition metals missed by 0.4 eV per atom on average, and a compound carries its elements' errors in proportion.", "The states at the Fermi level are averaged over about 0.1 eV.", "A label such as Ge1 counts that element's sites, in the structure's order.", "Our list of phases has no other structure of this formula, so none was compared."], "structure": {"cell": {"a": 3.921, "b": 6.685, "c": 12.952}, "sites": [["Y", "2a", 0, 0, 0], ["Sc", "4j", 0.5, 0, 0.3728], ["Ni", "8l", 0, 0.3035, 0.3214], ["Ge", "4h", 0, 0.1872, 0.5], ["Ge", "4i", 0, 0, 0.2228]], "relaxed_in": "r²SCAN", "before_relaxation": {"source": "a calculated one from the Open Quantum Materials Database", "space_group": "Immm", "cell": {"a": 3.941, "b": 6.738, "c": 13.061}, "sites": [["Y", "2a", 0, 0, 0], ["Sc", "4j", 0.5, 0, 0.3734], ["Ni", "8l", 0, 0.3036, 0.322], ["Ge", "4h", 0, 0.1872, 0.5], ["Ge", "4i", 0, 0, 0.2233]]}}, "values": {"formation_energy_eV_per_atom": -0.787, "energy_above_hull_meV_per_atom": 2, "cohesive_energy_eV_per_atom": 5.0, "band_gap_eV": 0.0, "states_at_fermi_level_per_eV_per_atom": 0.39, "unenhanced_sommerfeld_coefficient_mJ_per_K2_per_mol_of_atoms": 0.92, "density_g_per_cm3": 6.89, "volume_Å3_per_atom": 15.43, "magnetic_order": "none", "dimensions_of_bonding": 3, "is_polar": false, "nearest_neighbours_Å": {"Ni–Ge": 2.4, "Sc–Ge": 2.76, "Y–Ge": 2.87}, "neighbours": {"Y": "6 Ge (4 at 2.87 and 2 at 2.89 Å) and 8 Ni at 3.30 Å", "Sc": "6 Ge (2 at 2.76 and 4 at 2.85 Å), 6 Ni (2 at 2.84 and 4 at 2.90 Å) and 1 Sc at 3.29 Å", "Ni": "4 Ge (1 at 2.40, 2 at 2.43 and 1 at 2.44 Å), 3 Ni (1 at 2.63 and 2 at 2.79 Å), 3 Sc (1 at 2.84 and 2 at 2.90 Å) and 2 Y at 3.30 Å", "Ge1": "2 Ni at 2.44 Å, 1 Ge at 2.50 Å, 4 Sc at 2.85 Å and 2 Y at 2.87 Å", "Ge2": "6 Ni (2 at 2.40 and 4 at 2.43 Å), 2 Sc at 2.76 Å and 1 Y at 2.89 Å"}, "shortest_distances_of_other_pairs_Å": {"Y–Sc": 3.73, "Y–Y": 3.92}, "lowest_mixture_of_other_formulas": [{"formula": "ScNiGe", "space_group": "Pnma", "share_of_atoms": 0.545, "formation_energy_eV_per_atom": -0.849, "structure_is_from": "the Materials Project"}, {"formula": "YNi2Ge2", "space_group": "I4/mmm", "share_of_atoms": 0.455, "formation_energy_eV_per_atom": -0.717, "structure_is_from": "the Materials Project"}], "energy_above_that_mixture_meV_per_atom": 2}, "notes_on_the_results": {"notes": ["The formation energy is relative to hcp Y (ferromagnetic in r²SCAN, unlike the real metal; the moments lower that metal by about 40 meV per Y atom), hcp Sc (ferromagnetic in r²SCAN, unlike the real metal; the moments lower that metal by about 40 meV per Sc atom), ferromagnetic fcc Ni and diamond Ge.", "The relaxed crystal is itself among the listed phases, one from OQMD.", "No lower state came from starting with parallel or opposed spins."]}, "run_times": {"relaxation_and_ground_state": ["The learned potential PET-OMat, first guess at the structure, which DFT may not use (11 atoms): 11 s on 4 vCPUs (AMD EPYC).", "r²SCAN single point, 8 runs (11 atoms): from 8 s (48 k-points, spin-polarised) to 31 s (192 k-points, spin-polarised, light settings) on 4 vCPUs (AMD EPYC), summing to 2.5 min.", "r²SCAN single point, 3 runs (spin-polarised, light settings): from 10 s (11 atoms, 192 k-points) to 18 s (22 atoms, 96 k-points) on 16 vCPUs (AMD EPYC), summing to 45 s.", "r²SCAN relaxation (11 atoms, 240 k-points, 5 steps): 9 s on 16 vCPUs (AMD EPYC).", "r²SCAN single point with band energies (11 atoms, 240 k-points, bands at 210 k-points): 8 s on 16 vCPUs (AMD EPYC).", "Together these used 27 vCPU-minutes."]}}